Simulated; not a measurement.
{"formula": "MnNi14Al", "space_group": "P4/mmm", "property": "Bader charges", "method": {"name": "r²SCAN, with Bader's analysis of the density", "program": "our DFT code", "known_error": "In our tests on over 100 crystals, our DFT code's and VASP's mean charges of an element differed by 0.01 e in the median, and by about 0.3 e at most, in perchlorates, where our DFT code's match a calculation with all the electrons."}, "notes": ["Sites are numbered by element in the order of the structure's list, and are given only where an element's atoms differ by 0.05 e or more.", "A Bader charge is not an oxidation state: in a salt it's usually smaller, and in an alloy it also counts how the atoms share the space.", "Our own script averages the atoms' charges, and gives any maximum of the density on a bond between two like atoms of a non-metal or metalloid to those atoms.", "Electrons between the atoms, as in an electride, count as an atom's unless the density has a maximum there.", "The remaining notes are on the crystal's structure and ground state.", "r²SCAN can give a metal moments that are too large, or that the real one lacks, and can choose the wrong order."], "values": {"mean_charges_e": {"Mn": 0.69, "Ni": -0.2, "Al": 2.04}, "charges_of_unlike_sites_e": {"Ni1": 0.03, "Ni2": 0.01, "Ni3": -0.03, "Ni4": -0.45, "Ni5": -0.23}, "mean_basin_volumes_Å3": {"Mn": 9.9, "Ni": 11.3, "Al": 5.0}}, "structure": {"cell": {"a": 4.96, "c": 7.032}, "sites": [["Mn", "1a", 0, 0, 0], ["Ni", "1b", 0, 0, 0.5], ["Ni", "1d", 0.5, 0.5, 0.5], ["Ni", "2e", 0, 0.5, 0.5], ["Ni", "2f", 0, 0.5, 0], ["Ni", "8r", 0.2506, 0.2506, 0.2555], ["Al", "1c", 0.5, 0.5, 0]], "relaxed_in": "r²SCAN", "starting_structure": "a calculated one from the Alexandria database"}, "ground_state": {"method": "r²SCAN", "program": "our DFT code", "energy_above_hull_meV_per_atom": 23, "magnetic_order": "ferromagnetic"}, "run_times": {"this_property": ["Our DFT code, r²SCAN single point with Bader charges (16 atoms, 1,210 k-points, spin-polarised): 1.7 min on 16 vCPUs (AMD EPYC)."]}}